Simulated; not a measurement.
{"formula": "K3AgF4", "space_group": "I4/mmm", "property": "band gap", "method": {"name": "HSE06, without phonons or spin–orbit coupling, but for the values that name the coupling", "program": "dft"}, "notes": ["Coordinates of k are in the reciprocal axes of the conventional cell."], "values": {"band_gap_eV": 4.38, "gap_type": "indirect", "valence_top_at": "zone-boundary point k = (0.5, 0.5, 0.5)", "conduction_bottom_at": "Γ", "least_direct_gap_eV": 4.97, "least_direct_gap_at": "Γ", "band_gap_with_spin_orbit_eV": 4.34}, "structure": {"cell": {"a": 5.236, "c": 10.306}, "sites": [["K", "2a", 0, 0, 0], ["K", "4d", 0, 0.5, 0.25], ["Ag", "2b", 0, 0, 0.5], ["F", "4c", 0, 0.5, 0], ["F", "4e", 0, 0, 0.268]], "relaxed_in": "r²SCAN", "starting_structure": "a calculated one from the Alexandria database"}, "ground_state": {"method": "r²SCAN", "program": "dft", "energy_above_hull_meV_per_atom": 23, "band_gap_eV": 2.92, "magnetic_order": "none"}, "notes_on_the_results": {"notes": ["The gap with spin–orbit coupling is HSE06's, less the 0.04 eV that the coupling takes from the gap in r²SCAN on this structure."], "on_the_method": {"known_error": "In our tests on ten ionic halides to which it gave 4 to 6 eV, HSE06 was 1.1 to 2.6 eV narrower than the measured band gap."}}, "run_times": {"this_property": ["HSE06 single point with band energies (8 atoms, 75 k-points, bands at 3 k-points): 12 s on 16 vCPUs (AMD EPYC).", "r²SCAN+SOC single point with band energies (8 atoms, 75 k-points, with a search for the band edges over many further k-points): 10 s on 16 vCPUs (Intel Xeon).", "Together these used 5.9 vCPU-minutes.", "Of these, the runs added for a study of the band edges with spin–orbit coupling (methods run: r²SCAN+SOC) used 2.7 vCPU-minutes.", "A calculation may also rest on runs that weren't added for it."]}}